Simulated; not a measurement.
{"formula": "Ta4FeNi", "space_group": "I422", "property": "electric field gradients and quadrupole couplings", "method": {"name": "r²SCAN", "program": "our DFT code", "known_error": "In our tests on 74 crystals, 83 quadrupole couplings of various elements lay typically 10% from the measured ones, and within 25% four times in five, though small ones can be far off."}, "notes": ["The gradients are for atoms at rest. Vzz is the tensor's principal value of largest size. A coupling is the size of eQVzz/h, for the isotope's tabulated quadrupole moment Q (Stone, IAEA, INDC(NDS)-0833, 2021).", "Spin–orbit coupling is left out, which can move the gradients at and beside Ta. In our tests it moved some heavy elements' by next to nothing, and Bi's in Bi₂Se₃ by over half.", "The gradient at Ni is less sure than the known error says. In our repeats of gradients over 0.3 × 10²¹ V/m² that passed our other checks, our DFT code's and VASP's sizes differed by over a quarter at 17 of 48 sites of Ni and 12 of 44 of Ir, against 4% of all others.", "The remaining notes are on the crystal's structure and ground state.", "r²SCAN puts the magnetic metals Cr, Fe and Co too low in energy beside many of their compounds, so one that has been made can seem unstable, most of all where that element is among its competing phases."], "caution": "Some of these results are doubtful; see the notes after them.", "structure": {"cell": {"a": 6.101, "c": 4.968}, "sites": [["Ta", "8j", 0.1613, 0.6613, 0.25], ["Fe", "2a", 0, 0, 0], ["Ni", "2b", 0, 0, 0.5]], "relaxed_in": "r²SCAN", "starting_structure": "a guess, made by putting other elements into another crystal's structure, and relaxing or resizing it with learned potentials"}, "values": {"sites": {"Ta": {"Vzz_1e21_V_per_m2": 12.1, "asymmetry": 0.33, "isotope": "181Ta", "quadrupole_coupling_size_MHz": 927, "highest_NQR_line_MHz": 197}, "Fe": {"Vzz_1e21_V_per_m2": -0.29, "asymmetry": 0.0}, "Ni": {"Vzz_1e21_V_per_m2": 0.92, "asymmetry": 0.0, "Vzz_axis": "along c (towards a neighbouring Fe)", "isotope": "61Ni", "quadrupole_coupling_size_MHz": 3.62, "highest_NQR_line_MHz": 1.81}}}, "ground_state": {"method": "r²SCAN", "program": "our DFT code", "energy_above_hull_meV_per_atom": 39, "magnetic_order": "none"}, "notes_on_the_results": {"notes": ["By Löwdin's projections, Ni's d orbitals hold 8.70 electrons, and dxy + dx²−y² − (dxz + dyz)/2 − dz² is +0.07, with z along the axis of Vzz. These counts move charge from anions to cations, so they compare only between sites with like neighbours, and to about 0.03 electron. A positive imbalance makes Vzz more positive, but uneven p orbitals, which aren't counted, often outweigh it.", "At Ta and Fe, a coarser mesh of k-points may change the gradient by up to a quarter, or by 0.04 × 10²¹ V/m² where it is small."]}, "run_times": {"this_property": ["Our DFT code, r²SCAN single point with electric field gradients (6 atoms, 17×17×17 k-mesh): 26 s on 16 vCPUs (AMD EPYC).", "Our DFT code, r²SCAN single point with electric field gradients (6 atoms, 13×13×13 k-mesh): 40 s on 4 vCPUs (AMD EPYC).", "Our DFT code, r²SCAN single point (6 atoms, 10×10×10 k-mesh): 25 s on 4 vCPUs (AMD EPYC).", "Together these used 11 vCPU-minutes."]}}